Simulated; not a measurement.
{"series": "Ions by the loss of H from WHₙ, in the gas", "what_changes": "the number of H ligands, n", "about": "These values are gathered from the members' own records, and the series may have further members that aren't given here. A pair of members is compared in the methods that have both. The methods disagree on it if two put it in opposite orders, each by more than any stated margin, and it's otherwise too close to tell if one is within that margin. Signs are counted likewise. A percentage is null where the mean size is within the margin. Agreement between methods doesn't show that they're right.", "quantities": [{"quantity": "the threshold at 0 K of dissociative attachment, with the electron on what is lost, in eV", "methods_and_checks": ["A threshold is the least energy that an electron has to bring for the parts at rest, with no barrier or resonance calculated, and a negative one means that the step gives out energy. Single points in PySCF, in a triple-zeta basis with diffuse functions (quadruple zeta for CCSD(T)), on ωB97X-D3(BJ) structures, with a shared spin–orbit shift and, unless the value is vertical, zero-point energy. A member may never have been made. Each ion has the lowest form that any start reached. Other isomers weren't searched for, and may lie lower. Thresholds of attachment aren't checked against measurements."], "members": [{"member": "e⁻ + WH → W + H⁻", "note": "The quintet of W lies too close to its septet to be sure of its spin.", "ωB97M-V": 2.11, "PBE0-D3(BJ)": 2.17, "r²SCAN-D4": 2.12, "B2GP-PLYP-D3(BJ)": 2.34, "CCSD(T)": 2.08}, {"member": "e⁻ + WH2 → WH + H⁻", "ωB97M-V": 2.15, "PBE0-D3(BJ)": 2.17, "r²SCAN-D4": 2.16, "B2GP-PLYP-D3(BJ)": 2.32, "CCSD(T)": 2.09}, {"member": "e⁻ + WH3 → WH2 + H⁻", "ωB97M-V": 2.17, "PBE0-D3(BJ)": 2.21, "r²SCAN-D4": 2.21, "B2GP-PLYP-D3(BJ)": 2.35, "CCSD(T)": 2.15}, {"member": "e⁻ + WH4 → WH3 + H⁻", "ωB97M-V": 2.19, "PBE0-D3(BJ)": 2.24, "r²SCAN-D4": 2.27, "B2GP-PLYP-D3(BJ)": 2.38, "CCSD(T)": 2.18}, {"member": "e⁻ + WH5 → WH4 + H⁻", "ωB97M-V": 1.51, "PBE0-D3(BJ)": 1.69, "r²SCAN-D4": 1.65, "B2GP-PLYP-D3(BJ)": 1.78, "CCSD(T)": 1.65}, {"member": "e⁻ + WH6 → WH5 + H⁻", "ωB97M-V": 1.93, "PBE0-D3(BJ)": 2.09, "r²SCAN-D4": 2.04, "B2GP-PLYP-D3(BJ)": 2.18, "CCSD(T)": 2.04}], "agreement": {"margin": 0.05, "all methods": {"on_each_member's_sign": {"agree": 6, "disagree": 0}, "on_each_pair's_order": {"agree": 7, "disagree": 0, "too_close_to_tell": 8}}, "PBE0-D3(BJ) against ωB97M-V": {"on_each_member's_sign": {"agree": 6, "disagree": 0}, "on_each_pair's_order": {"agree": 10, "disagree": 0, "too_close_to_tell": 5}, "mean_difference": 0.085, "mean_absolute_difference_as_percent_of_the_mean_size": 4.2, "mean_absolute_difference_in_changes_between_members_as_percent_of_their_mean_size": 28.1}, "r²SCAN-D4 against ωB97M-V": {"on_each_member's_sign": {"agree": 6, "disagree": 0}, "on_each_pair's_order": {"agree": 11, "disagree": 0, "too_close_to_tell": 4}, "mean_difference": 0.065, "mean_absolute_difference_as_percent_of_the_mean_size": 3.2, "mean_absolute_difference_in_changes_between_members_as_percent_of_their_mean_size": 23.8}, "B2GP-PLYP-D3(BJ) against ωB97M-V": {"on_each_member's_sign": {"agree": 6, "disagree": 0}, "on_each_pair's_order": {"agree": 9, "disagree": 0, "too_close_to_tell": 6}, "mean_difference": 0.215, "mean_absolute_difference_as_percent_of_the_mean_size": 10.7, "mean_absolute_difference_in_changes_between_members_as_percent_of_their_mean_size": 18.0}, "CCSD(T) against ωB97M-V": {"on_each_member's_sign": {"agree": 6, "disagree": 0}, "on_each_pair's_order": {"agree": 9, "disagree": 0, "too_close_to_tell": 6}, "mean_difference": 0.0217, "mean_absolute_difference_as_percent_of_the_mean_size": 3.1, "mean_absolute_difference_in_changes_between_members_as_percent_of_their_mean_size": 34.4}}}, {"quantity": "the threshold at 0 K of dissociative ionisation, in eV", "methods_and_checks": ["A threshold is the least energy that an electron has to bring for the parts at rest, with no barrier or resonance calculated, and a negative one means that the step gives out energy. Single points in PySCF, in a triple-zeta basis with diffuse functions (quadruple zeta for CCSD(T)), on ωB97X-D3(BJ) structures, with a shared spin–orbit shift and, unless the value is vertical, zero-point energy. A member may never have been made. Each ion has the lowest form that any start reached. Other isomers weren't searched for, and may lie lower. The check that follows covers only the members that are marked as within it. On 16 measured thresholds of dissociative ionisation (of halomethanes, three hydrides and three carbonyls), ωB97M-V is off by a mean of 0.25 eV (2.1%), which passes the limit of 3% that was set beforehand, as do its trends."], "members": [{"member": "e⁻ + WH → W⁺ + H + 2 e⁻", "note": "The spin–orbit shift, which is only rough for a transition metal's ions, is 0.26 eV for this value.", "ωB97M-V": 10.45, "PBE0-D3(BJ)": 10.57, "r²SCAN-D4": 10.72, "B2GP-PLYP-D3(BJ)": 10.38, "CCSD(T)": 10.44}, {"member": "e⁻ + WH2 → WH⁺ + H + 2 e⁻", "ωB97M-V": 10.83, "PBE0-D3(BJ)": 10.88, "r²SCAN-D4": 11.04, "B2GP-PLYP-D3(BJ)": 10.73, "CCSD(T)": 10.79}, {"member": "e⁻ + WH3 → WH2⁺ (rearranged) + H + 2 e⁻", "note": "WH2⁺ has 1 new H–H contact at a bonding distance (0.80 Å). So this value isn't comparable with an intact ion's.", "ωB97M-V": 11.24, "PBE0-D3(BJ)": 11.12, "r²SCAN-D4": 11.31, "B2GP-PLYP-D3(BJ)": 11.12, "CCSD(T)": 11.06}, {"member": "e⁻ + WH4 → WH3⁺ (rearranged) + H + 2 e⁻", "note": "WH3⁺ has 1 new H–H contact at a bonding distance (0.81 Å). So this value isn't comparable with an intact ion's. The triplet of WH3⁺ lies too close to its quintet to be sure of its spin.", "ωB97M-V": 11.57, "PBE0-D3(BJ)": 11.4, "r²SCAN-D4": 11.63, "B2GP-PLYP-D3(BJ)": 11.44, "CCSD(T)": 11.4}, {"member": "e⁻ + WH5 → WH4⁺ + H + 2 e⁻", "ωB97M-V": 11.18, "PBE0-D3(BJ)": 11.21, "r²SCAN-D4": 11.34, "B2GP-PLYP-D3(BJ)": 11.17, "CCSD(T)": 11.27}, {"member": "e⁻ + WH6 → WH5⁺ (rearranged) + H + 2 e⁻", "note": "WH5⁺ has 1 new H–H contact at a bonding distance (0.83 Å). So this value isn't comparable with an intact ion's.", "ωB97M-V": 11.2, "PBE0-D3(BJ)": 11.16, "r²SCAN-D4": 11.29, "B2GP-PLYP-D3(BJ)": 11.22, "CCSD(T)": 11.3}], "agreement": {"margin": 0.05, "all methods": {"on_each_member's_sign": {"agree": 6, "disagree": 0}, "on_each_pair's_order": {"agree": 12, "disagree": 1, "too_close_to_tell": 2}}, "PBE0-D3(BJ) against ωB97M-V": {"on_each_member's_sign": {"agree": 6, "disagree": 0}, "on_each_pair's_order": {"agree": 12, "disagree": 1, "too_close_to_tell": 2}, "mean_difference": -0.0217, "mean_absolute_difference_as_percent_of_the_mean_size": 0.8, "mean_absolute_difference_in_changes_between_members_as_percent_of_their_mean_size": 29.6}, "r²SCAN-D4 against ωB97M-V": {"on_each_member's_sign": {"agree": 6, "disagree": 0}, "on_each_pair's_order": {"agree": 12, "disagree": 0, "too_close_to_tell": 3}, "mean_difference": 0.143, "mean_absolute_difference_as_percent_of_the_mean_size": 1.3, "mean_absolute_difference_in_changes_between_members_as_percent_of_their_mean_size": 22.5}, "B2GP-PLYP-D3(BJ) against ωB97M-V": {"on_each_member's_sign": {"agree": 6, "disagree": 0}, "on_each_pair's_order": {"agree": 12, "disagree": 0, "too_close_to_tell": 3}, "mean_difference": -0.0683, "mean_absolute_difference_as_percent_of_the_mean_size": 0.7, "mean_absolute_difference_in_changes_between_members_as_percent_of_their_mean_size": 16.2}, "CCSD(T) against ωB97M-V": {"on_each_member's_sign": {"agree": 6, "disagree": 0}, "on_each_pair's_order": {"agree": 12, "disagree": 1, "too_close_to_tell": 2}, "mean_difference": -0.035, "mean_absolute_difference_as_percent_of_the_mean_size": 0.9, "mean_absolute_difference_in_changes_between_members_as_percent_of_their_mean_size": 32.3}}}, {"quantity": "the threshold at 0 K of dissociative attachment, with the electron on what remains, in eV", "methods_and_checks": ["A threshold is the least energy that an electron has to bring for the parts at rest, with no barrier or resonance calculated, and a negative one means that the step gives out energy. Single points in PySCF, in a triple-zeta basis with diffuse functions (quadruple zeta for CCSD(T)), on ωB97X-D3(BJ) structures, with a shared spin–orbit shift and, unless the value is vertical, zero-point energy. A member may never have been made. Each ion has the lowest form that any start reached. Other isomers weren't searched for, and may lie lower. Thresholds of attachment aren't checked against measurements."], "members": [{"member": "e⁻ + WH → W⁻ + H", "ωB97M-V": 1.81, "PBE0-D3(BJ)": 1.99, "r²SCAN-D4": 2.11, "B2GP-PLYP-D3(BJ)": 1.84, "CCSD(T)": 1.71}, {"member": "e⁻ + WH2 → WH⁻ + H", "note": "In the reference determinant of B2GP-PLYP-D3(BJ), WH⁻ is a mixture of spins (⟨S²⟩ is 6.48, against 6.00 for a pure quintet), which makes B2GP-PLYP-D3(BJ) less sure.", "ωB97M-V": 1.92, "PBE0-D3(BJ)": 2.01, "r²SCAN-D4": 2.09, "B2GP-PLYP-D3(BJ)": 1.99, "CCSD(T)": 1.8}, {"member": "e⁻ + WH3 → WH2⁻ + H", "ωB97M-V": 2.19, "PBE0-D3(BJ)": 2.04, "r²SCAN-D4": 2.17, "B2GP-PLYP-D3(BJ)": 2.22, "CCSD(T)": 2.07}, {"member": "e⁻ + WH4 → WH3⁻ + H", "ωB97M-V": 2.08, "PBE0-D3(BJ)": 1.93, "r²SCAN-D4": 2.1, "B2GP-PLYP-D3(BJ)": 2.1, "CCSD(T)": 1.96}, {"member": "e⁻ + WH5 → WH4⁻ + H", "ωB97M-V": 1.32, "PBE0-D3(BJ)": 1.32, "r²SCAN-D4": 1.45, "B2GP-PLYP-D3(BJ)": 1.41, "CCSD(T)": 1.35}, {"member": "e⁻ + WH6 → WH5⁻ + H", "ωB97M-V": 1.2, "PBE0-D3(BJ)": 1.34, "r²SCAN-D4": 1.42, "B2GP-PLYP-D3(BJ)": 1.39, "CCSD(T)": 1.36}], "agreement": {"margin": 0.05, "all methods": {"on_each_member's_sign": {"agree": 6, "disagree": 0}, "on_each_pair's_order": {"agree": 9, "disagree": 2, "too_close_to_tell": 4}}, "PBE0-D3(BJ) against ωB97M-V": {"on_each_member's_sign": {"agree": 6, "disagree": 0}, "on_each_pair's_order": {"agree": 9, "disagree": 2, "too_close_to_tell": 4}, "mean_difference": 0.0183, "mean_absolute_difference_as_percent_of_the_mean_size": 6.7, "mean_absolute_difference_in_changes_between_members_as_percent_of_their_mean_size": 35.6}, "r²SCAN-D4 against ωB97M-V": {"on_each_member's_sign": {"agree": 6, "disagree": 0}, "on_each_pair's_order": {"agree": 11, "disagree": 0, "too_close_to_tell": 4}, "mean_difference": 0.137, "mean_absolute_difference_as_percent_of_the_mean_size": 8.2, "mean_absolute_difference_in_changes_between_members_as_percent_of_their_mean_size": 30.5}, "B2GP-PLYP-D3(BJ) against ωB97M-V": {"on_each_member's_sign": {"agree": 6, "disagree": 0}, "on_each_pair's_order": {"agree": 14, "disagree": 0, "too_close_to_tell": 1}, "mean_difference": 0.0717, "mean_absolute_difference_as_percent_of_the_mean_size": 4.1, "mean_absolute_difference_in_changes_between_members_as_percent_of_their_mean_size": 14.6}, "CCSD(T) against ωB97M-V": {"on_each_member's_sign": {"agree": 6, "disagree": 0}, "on_each_pair's_order": {"agree": 14, "disagree": 0, "too_close_to_tell": 1}, "mean_difference": -0.045, "mean_absolute_difference_as_percent_of_the_mean_size": 6.2, "mean_absolute_difference_in_changes_between_members_as_percent_of_their_mean_size": 25.5}}}]}